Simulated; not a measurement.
{"formula": "Y2Be2SiO7", "space_group": "P-42_1m", "property": "refractive index and optical absorption", "method": {"name": "r²SCAN by independent particles, moved to HSE06's gap, without excitons, local fields, phonons or spin–orbit coupling", "program": "dft", "known_error": "In our tests on 54 crystals with direct gaps over 1.2 eV, it missed the refractive index measured below the gap by 3% on average, while Abbe numbers were about a quarter too high, and absorption near the edge was often only half the measured."}, "notes": ["The onsets share the error of HSE06's gap. In our tests on 19 crystals other than halides to which it gave over 6 eV, HSE06 missed the measured gap, mostly an edge of absorption, by 0.65 eV on average, and was usually too narrow.", "The remaining notes are on the crystal's structure and ground state.", "The gap in r²SCAN is typically 20 to 30% too narrow, by our tests."], "structure": {"cell": {"a": 7.285, "c": 4.754}, "sites": [["Y", "4e", 0.1591, 0.6591, 0.4932], ["Be", "4e", 0.3631, 0.8631, 0.0407], ["Si", "2a", 0, 0, 0], ["O", "2c", 0, 0.5, 0.8186], ["O", "4e", 0.3584, 0.8584, 0.7087], ["O", "8f", 0.0814, 0.1626, 0.8007]], "relaxed_in": "r²SCAN", "starting_structure": "a measured one from the Crystallography Open Database"}, "values": {"refractive_index_at_long_wavelengths": 1.79, "electronic_permittivity": 3.21, "refractive_index_at_589_nm": 1.81, "refractive_index_at_589_nm_by_polarisation": {"across c": 1.82, "along c": 1.79}, "birefringence_at_long_wavelengths": 0.029, "birefringence_at_589_nm": 0.031, "abbe_number": 64, "onset_of_direct_absorption_at_1_per_μm_eV": 7.03, "onset_above_band_gap_eV": 0.03, "onset_of_direct_absorption_at_10_per_μm_eV": 7.66, "direct_absorption_at_589_nm_per_μm": 0, "efficiency_of_an_ideal_solar_cell_0.5_μm_thick_by_direct_absorption_percent": 0.0}, "ground_state": {"method": "r²SCAN", "program": "dft", "energy_above_hull_meV_per_atom": 0, "magnetic_order": "none"}, "notes_on_the_results": {"notes": ["Every transition is moved up by 1.08 eV, which makes the least direct gap 7.02 eV, as in HSE06. That is also its band gap, to within 0.02 eV.", "The transition across r²SCAN's least direct gap, at Γ, is allowed: its Kane energy 2|p|²/m is 3.53 eV, as a mean over polarisations (5.3 across c and 0.00 along c). That is summed over the 2 transitions within about 0.03 eV of the lowest.", "Some polarisation reaches 1 per μm at 7.02 eV, and at 7.47 eV all of them do, a spread of 0.45 eV. By axis, it is first reached at 7.02 eV across c and 7.47 eV along c.", "Up to 14 eV, the mean ε₂, smoothed, has a peak of 5.9 at 10.3 eV."]}, "run_times": {"this_property": ["HSE06 single point with band energies (24 atoms, 36 k-points, bands at 5 k-points): 25 s on 16 vCPUs (AMD EPYC).", "r²SCAN single point with independent-particle optics, 2 runs (24 atoms, 72 k-points): 20 s (1 k-point for the optics, 64 empty bands) and 3.8 min (84 empty bands) on 4 vCPUs (AMD EPYC).", "Together these used 23 vCPU-minutes."]}}